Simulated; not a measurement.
{"formula": "Na2AgBi", "space_group": "Cmcm", "property": "orbital make-up of the electronic states", "method": {"name": "r²SCAN+rVV10, with Löwdin's projections of the states", "program": "our DFT code", "known_error": "In our tests on 61 crystals, our DFT code and VASP agreed within 0.05 eV on a centre and 1 point on a share nine times in ten, but another choice of orbitals often changes a share by 10 to 60% of itself, and typically moves a centre by 0.1 eV, or by 0.3 for an early metal's d and 0.7 for a metal's p."}, "notes": ["Our DFT code projects the states on free atoms' orbitals, made orthogonal by Löwdin's method, and our own script averages over energy, so counts and shares are approximate.", "A shell's centre is the mean energy of the middle 80% of its filled states, over all its element's atoms, and its marks are the means around their 10% and 90% points. Its count includes its share of the bonds, so a formally empty shell has one too.", "Energies are from the valence-band top, and states are counted down to −12 eV, or −17 for Bi 6s and Bi 6p. A shell may have gaps between its marks, so its centre is a mean and needn't be a level. Weight in a distant band can pull a mark far out, and the centre too.", "The shares of the highest filled and the lowest empty state are means over any states that are degenerate with them. Those within 0.3 eV can differ, since a flatter band nearby can outweigh that state.", "These states are calculated without spin–orbit coupling, which would split Bi 6p.", "The remaining notes are on the crystal's structure and ground state.", "With spin–orbit coupling a gap in r²SCAN+rVV10 is usually too narrow, so it needn't be nearer the real one than the gap without."], "caution": "Some of these results are doubtful; see the notes after them.", "structure": {"cell": {"a": 9.31, "b": 8, "c": 5.753}, "sites": [["Na", "8g", 0.1799, 0.3461, 0.25], ["Ag", "4a", 0, 0, 0], ["Bi", "4c", 0, 0.701, 0.25]], "relaxed_in": "r²SCAN+rVV10", "starting_structure": "a calculated one, made by putting other elements into a structure from the Materials Project or the Crystallography Open Database and relaxing it with the learned potential PET-OMat"}, "values": {"filled_shells": {"Ag 4d": {"electrons_per_atom": 9.9, "centre_eV": -4.3, "lower_mark_eV": -4.9, "upper_mark_eV": -3.6}, "Bi 6s": {"electrons_per_atom": 1.8, "centre_eV": -10.32, "lower_mark_eV": -10.6, "upper_mark_eV": -7.6}, "Bi 6p": {"electrons_per_atom": 4.4, "centre_eV": -1.44, "lower_mark_eV": -3.7, "upper_mark_eV": -0.4}}, "shares_within_0.3_eV_of_the_valence_band_top_percent": {"Bi 6p": 79, "Ag 4d": 9, "the rest": 12}, "shares_within_0.3_eV_of_the_conduction_band_bottom_percent": {"Bi 6p": 7, "Bi 6s": 5, "Ag 4d": 1, "the rest": 88}, "shares_of_the_highest_filled_state_percent": {"Bi 6p": 91, "Ag 4d": 5, "the rest": 4}, "shares_of_the_lowest_empty_state_percent": {"Bi 6s": 10, "Bi 6p": 4, "Ag 4d": 2, "the rest": 84}}, "ground_state": {"method": "r²SCAN+rVV10", "program": "our DFT code", "energy_above_hull_meV_per_atom": 10, "magnetic_order": "none"}, "notes_on_the_results": {"notes": ["The rest of the states lies in shells that aren't named, such as most elements' outer s, or in no orbital, as between the atoms. At the conduction-band bottom it is so large that the named shells are a poor description. Most metals' empty p shells aren't projected on, so their neighbours' counts and shares take in part of that weight.", "The remaining notes are on the crystal's structure and ground state.", "Learned potentials relaxed some other structures of this formula and put them higher, and DFT didn't calculate them, so one may still be lower.", "At its size, the gap in r²SCAN+rVV10 is typically 20 to 40% too narrow, by our tests, and can be under half the real one."]}, "run_times": {"this_property": ["Our DFT code, r²SCAN+rVV10 single point with density of states (8 atoms, 5×5×5 k-mesh, 810-point k-mesh for the density of states): 16 s on 16 vCPUs (Intel Xeon)."]}}